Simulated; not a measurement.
{"formula": "C16H20ClNO2", "space_group": "P-1", "property": "band gap", "method": {"name": "HSE06, without phonons or spin–orbit coupling, but for the values that name the coupling", "program": "dft", "known_error": "In our tests on crystals of molecules or rare-gas atoms, HSE06's gap was 2 to 4.6 eV narrower than our G₀W₀'s and 3.8 narrower than one measured band gap, though 0.3 above one edge of absorption."}, "notes": ["Coordinates of k are in the reciprocal axes of the conventional cell."], "structure": {"cell": {"a": 6.819, "b": 9.802, "c": 11.187, "alpha": 111.43, "beta": 99.32, "gamma": 93.09}, "sites": [["C", "2i", 0.017, 0.2297, 0.386], ["C", "2i", 0.0202, 0.5117, 0.7977], ["C", "2i", 0.0305, 0.8601, 0.8659], ["C", "2i", 0.0459, 0.7347, 0.736], ["C", "2i", 0.0702, 0.406, 0.2702], ["C", "2i", 0.0792, 0.62, 0.2067], ["C", "2i", 0.1244, 0.8932, 0.6079], ["C", "2i", 0.1822, 0.8325, 0.9692], ["C", "2i", 0.2256, 0.5636, 0.8826], ["C", "2i", 0.2737, 0.6596, 0.2735], ["C", "2i", 0.2708, 0.4491, 0.3371], ["C", "2i", 0.2701, 0.7188, 0.7597], ["C", "2i", 0.3422, 0.8631, 0.6278], ["C", "2i", 0.3692, 0.5729, 0.333], ["C", "2i", 0.4037, 0.8469, 0.7587], ["C", "2i", 0.4088, 0.2375, 0.6444], ["H", "2i", 0.002, 0.6852, 0.1581], ["H", "2i", 0.0234, 0.3304, 0.4731], ["H", "2i", 0.07, 0.9687, 0.8642], ["H", "2i", 0.0809, 0.9014, 0.5123], ["H", "2i", 0.1193, 0.1471, 0.1129], ["H", "2i", 0.11, 0.9999, 0.6826], ["H", "2i", 0.1108, 0.7927, 0.0325], ["H", "2i", 0.1692, 0.199, 0.3892], ["H", "2i", 0.2258, 0.5671, 0.9814], ["H", "2i", 0.2902, 0.9289, 0.029], ["H", "2i", 0.3034, 0.6136, 0.6921], ["H", "2i", 0.3373, 0.4921, 0.8449], ["H", "2i", 0.3449, 0.3884, 0.3912], ["H", "2i", 0.3084, 0.2576, 0.7145], ["H", "2i", 0.3592, 0.7609, 0.5488], ["H", "2i", 0.351, 0.1404, 0.5553], ["H", "2i", 0.389, 0.9501, 0.8376], ["H", "2i", 0.4424, 0.9516, 0.624], ["H", "2i", 0.4505, 0.7368, 0.9422], ["H", "2i", 0.4401, 0.1739, 0.2252], ["O", "2i", 0.3993, 0.7834, 0.2955], ["O", "2i", 0.4373, 0.3641, 0.6097], ["N", "2i", 0.2981, 0.7139, 0.8935], ["Cl", "2i", 0.2917, 0.2318, 0.9464]], "relaxed_in": "r²SCAN+rVV10", "starting_structure": "a measured one from the Crystallography Open Database"}, "values": {"band_gap_eV": 4.56, "gap_type": "indirect, but nearly direct", "valence_top_at": "zone-boundary point k = (0, 0.5, 0)", "conduction_bottom_at": "zone-boundary point k = (0, 0.5, −0.5)", "least_direct_gap_eV": 4.58, "least_direct_gap_at": "zone-boundary point k = (0, 0.5, −0.5)", "band_gap_with_spin_orbit_eV": 4.56}, "ground_state": {"method": "r²SCAN+rVV10", "program": "dft", "energy_above_hull_meV_per_atom": 171, "band_gap_eV": 3.7, "magnetic_order": "none"}, "notes_on_the_results": {"notes": ["Spin–orbit coupling doesn't change the gap in r²SCAN on this structure, and so is taken not to change HSE06's.", "The remaining notes are on the crystal's structure and ground state.", "Its volume ends 5% smaller than in the measured structure from which it began. The calculation leaves out thermal and zero-point expansion."]}, "run_times": {"this_property": ["HSE06 single point with band energies (80 atoms, 12 k-points, bands at 7 k-points): 59 s on 32 vCPUs (Intel Xeon).", "r²SCAN single point, 2 runs (80 atoms): 13 s (16 k-points) and 29 s (60 k-points) on 16 vCPUs (Intel Xeon).", "r²SCAN single point with band energies, 2 runs (80 atoms, 16 k-points): 47 s (bands at 81 k-points) and 53 s (bands at 44 k-points) on 16 vCPUs (Intel Xeon).", "r²SCAN+SOC single point with band energies (80 atoms, 16 k-points, with a search for the band edges over many further k-points): 43 s on 16 vCPUs (Intel Xeon).", "Together these used 81 vCPU-minutes.", "Of these, the runs added for a study of the band edges with spin–orbit coupling (methods run: r²SCAN, r²SCAN+SOC) used 49 vCPU-minutes.", "A calculation may also rest on runs that weren't added for it."]}}